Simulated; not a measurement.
{"formula": "Bi14WO24", "space_group": "P1", "property": "large polarons", "method": {"name": "r²SCAN, by Fröhlich's model and Feynman's solution of it, from the band masses, the Born charges and the vibrations at Γ", "program": "dft", "known_error": "In our tests on six simple semiconductors and halides, the electrons' coupling lay within 20% of the value that follows from measurements in five (listed by Devreese, arXiv:cond-mat/0004497) and was half of it in CuCl (whose measured phonon we took from memory), and holes, edges of d or f bands and compounds of Pb, Bi or Po weren't tested."}, "notes": ["Spin–orbit coupling is left out. Where an edge is made of the levels of Bi or W, other than s levels, it can change that carrier's mass severalfold, and the other values change with the mass.", "Masses are in electron masses, at the polar phonons' energy from each band edge, and α is the Fröhlich coupling. The model leaves out short-range forces, which can trap a carrier whatever its α.", "Here k is in the reciprocal vectors of the cell that is given.", "The remaining notes are on the crystal's structure and ground state.", "With spin–orbit coupling a gap in r²SCAN is usually too narrow, so it needn't be nearer the real one than the gap without."], "caution": "Some of these results are doubtful; see the notes after them.", "structure": {"cell": {"a": 8.773, "b": 8.8, "c": 10.597, "alpha": 114.23, "beta": 114.21, "gamma": 89.84}, "sites": [["Bi", "1a", 0, 0, 0], ["Bi", "1a", 0.0245, 0.4951, 0.3381], ["Bi", "1a", 0.0817, 0.9403, 0.6553], ["Bi", "1a", 0.1195, 0.4359, 0.0056], ["Bi", "1a", 0.2098, 0.872, 0.3162], ["Bi", "1a", 0.2791, 0.3493, 0.6588], ["Bi", "1a", 0.3452, 0.7786, 0.0061], ["Bi", "1a", 0.4249, 0.2823, 0.3375], ["Bi", "1a", 0.4896, 0.7442, 0.6555], ["Bi", "1a", 0.6183, 0.6896, 0.3416], ["Bi", "1a", 0.6874, 0.1558, 0.6603], ["Bi", "1a", 0.7745, 0.6607, -0.0007], ["Bi", "1a", 0.8266, 0.0866, 0.3356], ["Bi", "1a", 0.9086, 0.5609, 0.6925], ["W", "1a", 0.54, 0.1918, 0.9698], ["O", "1a", 0.0141, 0.6211, 0.1609], ["O", "1a", 0.0412, 0.033, 0.4832], ["O", "1a", 0.0638, 0.403, 0.5131], ["O", "1a", 0.1016, 0.8205, 0.8466], ["O", "1a", 0.1576, 0.518, 0.846], ["O", "1a", 0.1776, 0.3402, 0.244], ["O", "1a", 0.2252, 0.7109, 0.4849], ["O", "1a", 0.2555, 0.9786, 0.1557], ["O", "1a", 0.3127, 0.6776, 0.1627], ["O", "1a", 0.3793, 0.222, 0.4908], ["O", "1a", 0.4244, 0.3452, 0.0391], ["O", "1a", 0.4349, 0.5921, 0.7539], ["O", "1a", 0.4428, 0.0998, 0.7641], ["O", "1a", 0.5566, 0.8886, 0.494], ["O", "1a", 0.5527, 0.5485, 0.5], ["O", "1a", 0.5371, 0.0273, 0.0267], ["O", "1a", 0.6703, 0.8464, 0.245], ["O", "1a", 0.7538, 0.2874, 0.0369], ["O", "1a", 0.7362, 0.2216, 0.5088], ["O", "1a", 0.7988, 0.7623, 0.8463], ["O", "1a", 0.8593, 0.4635, 0.8468], ["O", "1a", 0.8854, 0.7263, 0.5078], ["O", "1a", 0.9345, 0.0957, 0.7559], ["O", "1a", 0.9517, 0.9145, 0.154]], "relaxed_in": "r²SCAN", "starting_structure": "a calculated one from the Materials Project"}, "values": {"electron_frohlich_coupling": null, "electron_polaron_binding_meV": null, "electron_polaron_mass_m_e": null, "hole_frohlich_coupling": 5.9, "hole_polaron_binding_meV": null, "hole_polaron_mass_m_e": null, "mean_longitudinal_polar_phonon_meV": 43}, "ground_state": {"method": "r²SCAN", "program": "dft", "energy_above_hull_meV_per_atom": 5, "magnetic_order": "none"}, "notes_on_the_results": {"notes": ["ε∞ is 5.13 and ε₀ is 25.3, and 1/ε∞ − 1/ε₀, as a mean over directions, is 0.155. The longitudinal polar modes that screen most lie between 16 and 82 meV. One mean stands for them only roughly.", "Electrons, at the zone-boundary point k = (0.5, −0.5, 0): the conductivity mass is 1.0, and α uses ⟨√m⟩² = 1.1. Summed over the polar modes, α is 3.05, and with a mean phonon of 43 meV the length √(ħ/2mω) is 9.2 Å. The polaron is bound by 135 meV, and its mass is 2.1. With the band's anisotropy, the coupling adds to the polaron's mass, to first order, as α = 3.42 would in a round band. By direction and band, the masses run from about 0.59 to 2.8 or more, so one mass stands for them only roughly. None of these numbers for the electrons counts as a value, since in r²SCAN another valley at Γ, or a flat stretch of the band, lies within 0.05 eV of their edge, and the model leaves that out.", "Holes, at a point near k = (0.02, 0.02, −0.25): the conductivity mass is 4.8, and α uses ⟨√m⟩² = 4.0. Summed over the polar modes, α is 5.90, and with a mean phonon of 43 meV the length √(ħ/2mω) is 4.7 Å. The polaron is bound by 280 meV, and its mass is 41. With the band's anisotropy, the coupling adds to the polaron's mass, to first order, as α = 6.97 would in a round band. By direction and band, the masses run from about 2.2 to 19 or more, so one mass stands for them only roughly. The polaron's binding and mass count as no value, since so strongly coupled a carrier may well trap itself and hop, which a large polaron's model doesn't describe.", "Each band within 0.12 eV of an edge is calculated out to 0.4 Å⁻¹ from it, and interpolated smoothly between the calculated directions. The conductivity mass is from the carriers' mean squared speed in those bands, by Boltzmann's weights. Their kT is set to two fifths of the phonons' energy, so that a parabolic band's current would be carried at that energy.", "For the coupling and the range of masses, a band is taken as a parabola in each direction, which understates α and the polaron's mass where it flattens further out. Where it doesn't reach the phonons' energy, the parabola is fitted where it comes nearest to that, and is rough. In the coupling, a split-off band counts by its Boltzmann factor at 300 K, or is left out if it's over 0.04 eV away and flat in some direction. A polaron's mass is the conductivity mass times the factor that Feynman's whole solution gives for the ellipsoid that best fits its band.", "The lowest vibration at Γ, at 24 cm⁻¹, is too near zero to tell whether the crystal would distort.", "The remaining notes are on the crystal's structure and ground state.", "The crystal's relaxation moved far from the starting structure.", "Learned potentials relaxed some other structures of this formula and put them higher, and DFT didn't calculate them, so one may still be lower.", "The ground state's band edges weren't searched for again with spin–orbit coupling, so its gap with that may be too wide.", "Without spin–orbit coupling, a wide gap in r²SCAN of an oxide of Bi is typically within about 10% of the measured edge of absorption."]}, "run_times": {"this_property": ["r²SCAN DFPT Γ-point phonons, permittivity and Born charges with their ground state (39 atoms, 3×3×3 k-mesh, further k-points of its own for the field's response): 19 s on one H100 GPU.", "r²SCAN single point with band energies, 2 runs (39 atoms, 3×3×3 k-mesh): 9 s (bands at 189 k-points) and 15 s (bands at 393 k-points) on one H100 GPU.", "r²SCAN single point with band energies, 4 runs (39 atoms, 3×3×3 k-mesh): from 60 s (bands at 1 k-point) to 3.7 min (bands at 44 k-points) on 4 vCPUs, summing to 10 min.", "Together these used 41 vCPU-minutes and 43 s of an H100."]}}